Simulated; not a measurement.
{"series": "exchange with a surface group, as the crystal changes (reaction: BH₃(g) + H* → BH₂* + H₂(g); face: (001)-2×1; cover of the other sites: H)", "what_changes": "the crystal", "about": "These values are gathered from the members' own records, and the series may have further members that aren't given here. A pair of members is compared in the methods that have both. The methods disagree on it if two put it in opposite orders, each by more than any stated margin, and it's otherwise too close to tell if one is within that margin. Signs are counted likewise. A percentage is null where the mean size is within the margin. Agreement between methods doesn't show that they're right.", "quantities": [{"quantity": "the reaction energy, in eV", "methods_and_checks": ["Plane-wave PAW DFT on slabs in the DFT code, with no zero-point terms. A learned potential proposed the structures, r²SCAN+rVV10 converged them, and any other method is a single point on those. This sort of step hasn't been checked against measurements. Where 17 of our saddles' energies from the gas were set against experiments, mostly for small molecules on silicon and metals, r²SCAN+rVV10 was off by 0.38 eV on average (70% of their mean size), and too low in 16. On the same structures the error was 0.30 eV (55%) in rev-vdW-DF2, 0.28 eV (51%) in RPBE. RPBE has no dispersion term, so can put a state that dispersion binds, as it does a large adsorbed molecule, far too high. The methods' agreement is therefore also counted without it."], "members": [{"member": "Ge, at a surface Ge atom", "r²SCAN+rVV10": -0.18, "HSE06-D3(BJ)": -0.19, "rev-vdW-DF2": -0.24, "RPBE": 0.02, "ωB97M-V": 0.0}, {"member": "Si, at a surface Si atom", "note": "Its own record lists a doubt.", "r²SCAN+rVV10": -0.14, "HSE06-D3(BJ)": -0.16, "rev-vdW-DF2": -0.24, "RPBE": 0.03, "ωB97M-V": 0.1}], "agreement": {"margin": 0.03, "all methods but RPBE": {"on_each_member's_sign": {"agree": 0, "disagree": 1, "too_close_to_tell": 1}, "on_each_pair's_order": {"agree": 0, "disagree": 0, "too_close_to_tell": 1}}, "all methods": {"on_each_member's_sign": {"agree": 0, "disagree": 1, "too_close_to_tell": 1}, "on_each_pair's_order": {"agree": 0, "disagree": 0, "too_close_to_tell": 1}}, "HSE06-D3(BJ) against r²SCAN+rVV10": {"on_each_member's_sign": {"agree": 2, "disagree": 0}, "on_each_pair's_order": {"agree": 0, "disagree": 0, "too_close_to_tell": 1}, "mean_difference": -0.015, "mean_absolute_difference_as_percent_of_the_mean_size": 9.4, "mean_absolute_difference_in_changes_between_members_as_percent_of_their_mean_size": 25.0}, "rev-vdW-DF2 against r²SCAN+rVV10": {"on_each_member's_sign": {"agree": 2, "disagree": 0}, "on_each_pair's_order": {"agree": 0, "disagree": 0, "too_close_to_tell": 1}, "mean_difference": -0.08, "mean_absolute_difference_as_percent_of_the_mean_size": 50.0, "mean_absolute_difference_in_changes_between_members_as_percent_of_their_mean_size": 100.0}, "ωB97M-V against r²SCAN+rVV10": {"on_each_member's_sign": {"agree": 0, "disagree": 1, "too_close_to_tell": 1}, "on_each_pair's_order": {"agree": 1, "disagree": 0}, "mean_difference": 0.21, "mean_absolute_difference_as_percent_of_the_mean_size": 131.3, "mean_absolute_difference_in_changes_between_members_as_percent_of_their_mean_size": 150.0}, "RPBE against r²SCAN+rVV10": {"on_each_member's_sign": {"agree": 0, "disagree": 0, "too_close_to_tell": 2}, "on_each_pair's_order": {"agree": 0, "disagree": 0, "too_close_to_tell": 1}, "mean_difference": 0.185, "mean_absolute_difference_as_percent_of_the_mean_size": 115.6, "mean_absolute_difference_in_changes_between_members_as_percent_of_their_mean_size": 75.0}}}]}